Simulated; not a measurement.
{"formula": "AgCd2InS4", "space_group": "I-42m", "property": "point defect", "of": {"defect": "Mn on In's site"}, "method": {"name": "r²SCAN+rVV10 supercell at one k-point, searched from several starting structures in PBEsol, corrected for its size, and set against HSE06's band edges", "program": "VASP 6.6.1, with our DFT code for the band edges and the permittivity, and pydefect 0.10.1 for the correction", "known_error": "Twenty-nine levels of Ti to Cu, nearly all in tetrahedral semiconductors, were 0.2 eV from measured ones on average, but both in gaps of over 3.5 eV were 0.8 too high; formation energies were 0.5 eV off for Schottky and Frenkel pairs, nearly all in halides, and a like calculation of neutral oxygen vacancies was 0.8 eV off."}, "notes": ["Charges from +4 to −2 were calculated, in a supercell of 48 atoms whose images lie 10.9 Å apart. There, at one mean-value k-point, away from Γ, VASP relaxed 34 defect structures with PBEsol, and then, with r²SCAN+rVV10, the best at each charge that the defect held. A relaxation stops, often at its first step in the second functional, once it is predicted to gain under 4 meV more in the first or 8 meV in the second, and that gain is counted. One that runs out of steps may have up to 50 meV left. The size correction (after Kumagai and Oba) uses a static permittivity of 9.1 to 9.3 by axis.", "Where Mn has a partly filled d or f shell, its levels are less sure, since r²SCAN misplaces such a shell.", "The remaining notes are on the crystal's structure and ground state.", "r²SCAN+rVV10 puts Cu's and Ag's filled d levels too high, so such a compound's gap is typically 0.6 to 1.1 eV too narrow, and can close."], "caution": "Some of these results are doubtful; see the notes after them.", "values": {"host_band_gap_eV": 1.76, "stable_charges": [1, 0, -1], "transition_levels": [{"charges": "+1/0", "above_valence_band_eV": 0.34, "below_conduction_band_eV": 1.42}, {"charges": "0/-1", "above_valence_band_eV": 0.83, "below_conduction_band_eV": 0.93}], "formation_energy_with_fermi_level_at_valence_band_top_eV": {"+2": 0.5, "+1": 0.36, "0": 0.71, "-1": 1.54}, "formation_energy_with_fermi_level_in_mid_gap_eV": 0.66, "growth_for_these_energies": {"favours_the_defect": "most", "chemical_potentials_from_elements_at_0_K_eV": {"Mn": -1.97, "In": -1.72}, "in_equilibrium_with": ["solid Ag₂S from the Materials Project", "solid CdS from the Materials Project", "solid MnS from the Materials Project", "solid AgMn₂S₄ (structure by analogy)"]}, "unpaired_electrons": {"+1": 3, "0": 4, "-1": 5}, "capture_of_a_carrier": {"charge_before": 0, "captures": "electron", "zero_phonon_line_eV": 0.93, "relaxation_energy_eV": 0.24, "mean_phonon_energy_meV": 36, "huang_rhys_factor": null, "classical_barrier_to_nonradiative_capture_eV": null, "emission_peak_if_radiative_eV": 0.69, "emission_width_at_300_K_eV": 0.28}}, "structure": {"cell": {"a": 5.864, "c": 11.463}, "sites": [["Ag", "2a", 0, 0, 0], ["Cd", "4d", 0, 0.5, 0.25], ["In", "2b", 0, 0, 0.5], ["S", "8i", 0.2444, 0.2444, 0.377]], "relaxed_in": "r²SCAN+rVV10", "starting_structure": "a calculated one from the Alexandria database"}, "ground_state": {"method": "r²SCAN+rVV10", "program": "our DFT code", "energy_above_hull_meV_per_atom": 5, "magnetic_order": "none"}, "notes_on_the_results": {"notes": ["Aligned by the mean electrostatic potential, HSE06's valence-band top lies 0.43 eV below r²SCAN+rVV10's, and its conduction-band bottom 0.25 eV above r²SCAN+rVV10's, whose gap is 1.07 eV with the supercell's settings. Unless it is said below, a deep level stays put while those edges move, so its depth changes by that edge's shift.", "At a charge of +1, with three unpaired electrons and 81% of the atoms' spin on one Mn, it has 4 S at 2.29 to 2.32 Å, where In had 4 S at 2.47 Å. At a charge of 0, with four unpaired electrons and 91% of the atoms' spin on one Mn, it has 4 S at 2.31 to 2.35 Å, where In had 4 S at 2.47 Å. At a charge of −1, with five unpaired electrons and 96% of the atoms' spin on one Mn, it has 4 S at 2.39 Å, where In had 4 S at 2.47 Å.", "These energies put the crystal 5 meV per atom above its competing phases of other formulas, which is within the functional's error, so it is taken as level with them, which narrows the chemical potentials' range or fixes them.", "At a charge of 0 the defect can capture an electron from the conduction-band bottom, which frees 0.93 eV. The atoms then move, by 1.7 amu^½ Å in mass-weighted distance, and give 0.24 eV to phonons, so the emission peaks at 0.69 eV. Of that relaxation, 0.10 eV is the correction for the cell's size, mostly for the ions' polarisation beyond it. The motion and its forces are only those within the cell. By the forces that set off that motion, the phonons' mean energy is 36 meV. That makes the band 0.22 eV wide at half its height in the cold, and 0.28 eV at 300 K. The classical barrier to capture and the Huang–Rhys factor are too sensitive to the small forces that were left on the initial structure to be given. Any error in HSE06's gap passes into these energies. Stiff modes rule the phonons' mean energy, so a Huang–Rhys factor made from it would be a lower bound. This isn't the light of a transition within Mn's own d or f shells, which wasn't calculated. In our tests in GaN, this method's emission peaks were 0.15 to 0.9 eV too low.", "These numbers aren't settled, and are only for information. With the Fermi level at the valence-band top, the formation energy came out at 7.75 eV at a charge of −2.", "With the Fermi level at the valence-band top, the formation energy is 2.82 eV at a charge of +4. By these runs that charge is never stable, and in a larger cell the defect may not keep it.", "Elemental Mn is taken as antiferromagnetic, body-centred cubic δ-Mn. That came out below α-Mn, the real form at room temperature, in the collinear magnetic orders that we calculated. With the Fermi level less than 0.22 eV below the conduction-band bottom its energy is below zero, so it would form until it had pushed the Fermi level back.", "At a charge of +2, where it isn't stable, the last carriers may be the band's own, which only so small a cell holds near the defect. The level (+1/0) lies inside r²SCAN's own valence band, and would leave the gap if it moved with that edge to HSE06's. Only the nearest neighbours are listed, so longer bonds may be left out."]}, "run_times": {"this_property": ["Our DFT code, r²SCAN single point, 2 runs (8 atoms): 9 s (75 k-points) and 10 s (200 k-points) on 4 vCPUs (AMD EPYC).", "Our DFT code, r²SCAN single point with band energies, 3 runs (8 atoms): from 7 s (75 k-points, bands at 3 k-points) to 15 s (75 k-points, bands at 49 k-points) on 4 vCPUs (AMD EPYC), summing to 32 s.", "Our DFT code, HSE06 single point (8 atoms, 75 k-points): 25 s on 16 vCPUs (AMD EPYC).", "Our DFT code, r²SCAN DFPT Γ-point phonons, permittivity and Born charges with their ground state (8 atoms, 147 k-points, 8×8×8 k-mesh for the density and further k-points of its own for the field's response): 71 s on 16 vCPUs (AMD EPYC).", "pydefect, finite-size charge corrections, 35 runs: 2 to 3 s each on 4 vCPUs, summing to 83 s.", "Its runs, timed or not, include those on the perfect crystal, and any on an element, but not those behind its hull of competing phases."]}}